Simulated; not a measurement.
{"formula": "BaIrP", "space_group": "P2_13", "property": "surface energy and work function", "of": {"face": "(1 1 0)", "termination": "Ba, with BaIrP at 1.19 Å beneath it as cut"}, "method": {"name": "r²SCAN on a slab", "program": "dft", "known_error": "In our r²SCAN tests, work functions were 0.2 eV too low on average and up to 0.7 (37 faces of 16 crystals), and five elements' mean surface energies within 21% of measurement; compounds' are untested."}, "notes": ["The surface stress is rough: in our test on one face of a metal, it went from 0.8 to 1.9 N/m with the mesh and the thickness.", "The cut isn't flat, but goes round some atoms.", "The slab is bare and stoichiometric. A learned potential (PET-OMat) chose its cut and starting positions, from which r²SCAN relaxed it. A reconstruction may have been missed, and no other thickness was tried.", "The values leave out spin–orbit coupling.", "The remaining notes are on the crystal's structure and ground state.", "A real form can lie above another if it is made at high pressure or temperature. DFT can also misrank two forms, as r²SCAN puts rutile above anatase, and hcp Co above bcc."], "caution": "The crystal's structure or ground state is in some doubt; see the notes after the results.", "structure": {"cell": {"a": 6.501}, "sites": [["Ba", "4a", 0.1203, 0.1203, 0.1203], ["Ir", "4a", 0.8475, 0.8475, 0.8475], ["P", "4a", 0.4029, 0.4029, 0.4029]], "relaxed_in": "r²SCAN", "starting_structure": "a calculated one from the Materials Project", "slab": {"atoms": 36, "thickness_A": 13.8, "surface_cell": {"a": 6.5, "b": 9.19, "gamma": 90.0}}}, "values": {"surface_energy_J_per_m2": 0.96, "work_function_eV": 1.8, "tensile_surface_stress_averaged_over_directions_N_per_m": 0.8, "outer_atoms_move_out_from_slab_middle_A": {"Ba": -0.23}}, "ground_state": {"method": "r²SCAN", "program": "dft", "energy_above_hull_meV_per_atom": 19, "magnetic_order": "none"}, "notes_on_the_results": {"notes": ["The cut breaks 13.4 Ba–Ba (3.98 Å), 13.4 Ba–Ir (3.07 to 3.39 Å), 6.7 Ba–P (3.41 Å) and 3.3 Ir–P (2.33 Å) bonds per nm², besides 13.4 Ba–P (3.69 Å) contacts, for the two new faces together.", "Another cut of this face gives 0.92 J/m².", "The remaining notes are on the crystal's structure and ground state.", "The crystal lies 19 meV per atom above another structure of this formula, one built by analogy with a form of BaPdP, in space group Cmce."]}, "run_times": {"this_property": ["The learned potential PET-OMat, first guess at the structure, which DFT may not use (12 atoms): 11 s on 4 vCPUs (AMD EPYC).", "The learned potential PET-OMat, screening and relaxations of candidate slabs, 3 runs (at most 112 atoms): from 43 s (1 face) to 2.2 min (7 faces) on 16 vCPUs (AMD EPYC), summing to 4.1 min.", "r²SCAN relaxation in a fixed cell, 6 runs (cell with vacuum): from 43 s (36 atoms, 16 k-points, 6 steps) to 5.2 min (72 atoms, 12 k-points, 8 steps) on 16 vCPUs, summing to 12 min.", "r²SCAN single point, 9 runs: from 36 s (12 atoms, 810 k-points) to 3.9 min (72 atoms, 24 k-points, cell with vacuum) on 16 vCPUs, summing to 12 min.", "r²SCAN single point (12 atoms, 648 k-points): 2.7 min on 4 vCPUs (AMD EPYC).", "Together these used 7.7 vCPU-hours.", "These runs were for 6 cuts of its faces together."]}}